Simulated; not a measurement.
{"formula": "CdBr2·2H2O", "space_group": "C2/m", "property": "orbital make-up of the electronic states", "method": {"name": "r²SCAN+rVV10, with Löwdin's projections of the states", "program": "our DFT code", "known_error": "In our tests on 61 crystals, our DFT code and VASP agreed within 0.05 eV on a centre and 1 point on a share nine times in ten, but another choice of orbitals often changes a share by 10 to 60% of itself, and typically moves a centre by 0.1 eV, or by 0.3 for an early metal's d and 0.7 for a metal's p."}, "notes": ["Our DFT code projects the states on free atoms' orbitals, made orthogonal by Löwdin's method, and our own script averages over energy, so counts and shares are approximate.", "A shell's centre is the mean energy of the middle 80% of its filled states, over all its element's atoms, and its marks are the means around their 10% and 90% points. Its count includes its share of the bonds, so a formally empty shell has one too.", "What a shell has below the lowest energy that is counted, as in the 2s bands of N, O and F, is left out, so its count can be short.", "In our tests against measurement (in arXiv:1505.05245 and arXiv:2007.11150), r²SCAN put the d states of Zn and Cd 1.6 to 3.2 eV too high.", "Energies are from the valence-band top, and states are counted down to −12 eV, or −17 for Cd 4d. A shell may have gaps between its marks, so its centre is a mean and needn't be a level. Weight in a distant band can pull a mark far out, and the centre too.", "The shares of the highest filled and the lowest empty state are means over any states that are degenerate with them. Those within 0.3 eV can differ, since a flatter band nearby can outweigh that state.", "These states are calculated without spin–orbit coupling, which would split Br 4p.", "The remaining notes are on the crystal's structure and ground state.", "The gap in r²SCAN+rVV10 is typically 20 to 30% too narrow, by our tests."], "caution": "Some of these results are doubtful; see the notes after them.", "structure": {"cell": {"a": 7.653, "b": 9.261, "c": 3.924, "beta": 97.02}, "sites": [["Cd", "2a", 0, 0, 0], ["O", "4g", 0, 0.2469, 0], ["H", "8j", 0.0771, 0.3091, 0.1505], ["Br", "4i", 0.2541, 0, 0.5554]], "relaxed_in": "r²SCAN+rVV10", "starting_structure": "a calculated one from the Alexandria database"}, "values": {"filled_shells": {"Cd 4d": {"electrons_per_atom": 10.0, "centre_eV": -6.74, "lower_mark_eV": -7.3, "upper_mark_eV": -5.7}, "O 2p": {"electrons_per_atom": 5.1, "centre_eV": -4.38, "lower_mark_eV": -7.8, "upper_mark_eV": -1.5}, "H 1s": {"electrons_per_atom": 0.4, "centre_eV": -7.31, "lower_mark_eV": -7.9, "upper_mark_eV": -3.4}, "Br 4p": {"electrons_per_atom": 5.6, "centre_eV": -1.22, "lower_mark_eV": -2.9, "upper_mark_eV": -0.4}}, "shares_within_0.3_eV_of_the_valence_band_top_percent": {"Br 4p": 93, "Cd 4d": 5, "O 2p": 2, "the rest": 1}, "shares_within_0.3_eV_of_the_conduction_band_bottom_percent": {"H 1s": 19, "Br 4p": 9, "O 2p": 1, "the rest": 71}, "shares_of_the_highest_filled_state_percent": {"Br 4p": 93, "Cd 4d": 5, "O 2p": 2}, "shares_of_the_lowest_empty_state_percent": {"H 1s": 20, "Br 4p": 7, "the rest": 73}}, "ground_state": {"method": "r²SCAN+rVV10", "program": "our DFT code", "energy_above_hull_meV_per_atom": 21, "magnetic_order": "none"}, "notes_on_the_results": {"notes": ["The rest of the states lies in shells that aren't named, such as most elements' outer s, or in no orbital, as between the atoms. At the conduction-band bottom it is so large that the named shells are a poor description. Most metals' empty p shells aren't projected on, so their neighbours' counts and shares take in part of that weight."]}, "run_times": {"this_property": ["Our DFT code, r²SCAN+rVV10 single point with density of states (9 atoms, 175 k-points, 1,400-point k-mesh for the density of states): 15 s on 16 vCPUs (Intel Xeon)."]}}